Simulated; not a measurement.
{"formula": "La8Si5ON14", "space_group": "P-1", "property": "spin–orbit splittings at the band edges", "method": {"name": "r²SCAN with spin–orbit coupling", "program": "dft", "known_error": "In our tests on 11 semiconductors with no atom heavier than tellurium, r²SCAN's split-off energies were typically 5% under the measured ones (in Carrier and Wei, arXiv:cond-mat/0403409), while its gaps are usually too narrow, and its spin splittings have had only one test against measurement (Sakano et al., arXiv:1205.3005)."}, "notes": ["The bands, and so the gap, were made self-consistent with spin–orbit coupling, with no atom moved.", "The crystal has an inversion, which with time reversal keeps every level twofold, so no band's spins are split.", "Coordinates of k are in the reciprocal axes of the conventional cell.", "The remaining notes are on the crystal's structure and ground state.", "The gap in r²SCAN is typically 20 to 30% too narrow, by our tests."], "values": {"r²SCAN_gap_without_the_coupling_eV": 2.7, "r²SCAN_gap_with_the_coupling_eV": 2.7, "valence_top_at": "Γ", "conduction_bottom_at": "near k = (0.12, −0.33, 0.08)", "valence_spin_splitting_meV": 0, "valence_spin_splitting_coefficient_α_eV_Å": 0, "conduction_spin_splitting_meV": 0, "conduction_spin_splitting_coefficient_α_eV_Å": 0}, "structure": {"cell": {"a": 5.748, "b": 11.394, "c": 13.475, "alpha": 67.71, "beta": 90, "gamma": 89.14}, "sites": [["La", "2i", 0.1822, 0.3947, 0.4152], ["La", "2i", 0.2384, 0.0819, 0.1562], ["La", "2i", 0.2439, 0.5016, 0.0962], ["La", "2i", 0.2539, 0.8863, 0.5151], ["La", "2i", 0.2596, 0.7118, 0.7993], ["La", "2i", 0.2614, 0.082, 0.6712], ["La", "2i", 0.2961, 0.8147, 0.0403], ["La", "2i", 0.302, 0.4012, 0.7219], ["Si", "2i", 0.168, 0.0937, 0.8932], ["Si", "2i", 0.1921, 0.7213, 0.2941], ["Si", "2i", 0.2329, 0.1642, 0.3489], ["Si", "2i", 0.2342, 0.3352, 0.967], ["Si", "2i", 0.3104, 0.6275, 0.4796], ["O", "2i", 0.2358, 0.3192, 0.2679], ["N", "1a", 0, 0, 0], ["N", "1h", 0.5, 0.5, 0.5], ["N", "2i", 0.0046, 0.0938, 0.312], ["N", "2i", 0.0132, 0.6992, 0.9551], ["N", "2i", 0.0346, 0.852, 0.2124], ["N", "2i", 0.0439, 0.622, 0.4104], ["N", "2i", 0.1926, 0.1538, 0.4787], ["N", "2i", 0.2186, 0.4828, 0.8645], ["N", "2i", 0.2599, 0.6454, 0.5983], ["N", "2i", 0.2794, 0.2181, 0.9162], ["N", "2i", 0.2865, 0.623, 0.2293], ["N", "2i", 0.3845, 0.0026, 0.8695], ["N", "2i", 0.412, 0.7583, 0.3701], ["N", "2i", 0.4765, 0.3239, 0.0471], ["N", "2i", 0.4879, 0.0904, 0.3371]], "relaxed_in": "r²SCAN", "starting_structure": "a calculated one from the Materials Project"}, "ground_state": {"method": "r²SCAN", "program": "dft", "energy_above_hull_meV_per_atom": 0, "magnetic_order": "none"}, "notes_on_the_results": {"notes": ["Without the coupling, neither edge is a threefold level that lies clear of the other bands, so no split-off energy is given."]}, "run_times": {"this_property": ["r²SCAN+SOC single point with band energies (56 atoms, 12 k-points, with a search for the band edges over many further k-points): 2.2 min on 16 vCPUs (AMD EPYC)."]}}